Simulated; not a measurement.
{"formula": "NaNiZr2F11", "space_group": "C2/m", "property": "magnetic ground state among collinear orders", "method": {"name": "r²SCAN+U (U = 2.4 eV on Ni)", "program": "dft", "known_error": "On oxides and halides with a U in our tests, it told rightly whether a magnet has a net moment or is an antiferromagnet in 158 of 184, missed measured ordered moments by 0.3 μB on average, and gave an order to 10 of 11 that really have none. Its competing phases and elements may have used one too. Put on one zero, their energies agreed within 0.13 meV per atom in nine of ten, but about one magnetic run in fifty ended in another state."}, "notes": ["The moments are spins alone, and a site's is that within a sphere whose radius is about 0.4 of its atom's shortest bond.", "In our tests on five chlorides and bromides, the gap in r²SCAN with a U was up to 1.5 eV too narrow. We have tested no fluoride, whose gap may be several eV too narrow."], "caution": "Some of these results are doubtful; see the notes after them.", "structure": {"cell": {"a": 9.087, "b": 6.686, "c": 7.756, "beta": 116.34}, "sites": [["Na", "2a", 0, 0, 0], ["Ni", "2c", 0, 0, 0.5], ["Zr", "4i", 0.4926, 0, 0.7631], ["F", "2d", 0, 0.5, 0.5], ["F", "4g", 0, 0.3271, 0], ["F", "4i", 0.2443, 0, 0.6497], ["F", "4i", 0.2677, 0, 0.1076], ["F", "8j", 0.0174, 0.203, 0.3145]], "relaxed_in": "r²SCAN+U (U = 2.4 eV on Ni)", "starting_structure": "a measured one from the Crystallography Open Database"}, "values": {"magnetic_order": "antiferromagnetic", "kind_of_order_is_decided_in_this_method": true, "net_moment_μB_per_formula_unit": 0.0, "site_moments_μB": {"Ni": [1.77, -1.77]}, "list_of_orders": [{"order": "the ground state's order (spins opposed in half of the Ni–Ni pairs at 5.64 Å and none at 7.76 Å)", "energy_meV_per_magnetic_atom": -0.6}, {"order": "spins opposed in half of the Ni–Ni pairs at 5.64 Å and all at 7.76 Å", "energy_meV_per_magnetic_atom": -0.6}, {"order": "spins opposed in all of the Ni–Ni pairs at 5.64 Å and none at 7.76 Å", "energy_meV_per_magnetic_atom": 0.0}, {"order": "spins opposed in all of the Ni–Ni pairs at 5.64 Å and all at 7.76 Å", "energy_meV_per_magnetic_atom": 0.0}, {"order": "parallel spins", "energy_meV_per_magnetic_atom": 0}]}, "ground_state": {"method": "r²SCAN+U", "program": "dft", "energy_above_hull_meV_per_atom": 8}, "notes_on_the_results": {"notes": ["By their coarse meshes of k-points, the list's energies can be several meV off.", "The lowest orders that were compared lie within 1 meV per magnetic atom of each other, so in this method the crystal would order only below about 10 K, if at all, unless other pairs of spins couple more strongly.", "Spins are opposed in half of the Ni–Ni pairs at 5.64 Å and in all at 6.69 Å. The spins form alternating (110) layers, 5.2 Å apart.", "This is the lowest state found from seven collinear starts. The list's distances and energies, per Ni, are from rougher runs with fewer k-points, on the structure relaxed from parallel spins. With the full k-points, and relaxed only where that promised a gain, this state lies 0.6 meV per Ni below parallel spins. Relaxing this order promised next to no gain, so its structure is the one to which the parallel start relaxed. The list leaves out further states, from 0.0 up."]}}